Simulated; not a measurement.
{"formula": "C10H12Br10S8", "space_group": "P-1", "property": "surface energy and band edges", "of": {"face": "(1 2 1)", "termination": "H, with H at 0.28 Å and C3H2S4Br4 at 0.56 Å beneath it as cut"}, "method": {"name": "r²SCAN+rVV10 on a slab, with HSE06 for the band edges that are marked so", "program": "dft", "known_error": "In our tests on ten faces, ionisation energies were on average 0.4 eV off in HSE06 and 0.8 in r²SCAN, and up to 1.1 and 1.7 too low (MgO), and seven faces' affinities 0.3 and 0.4 eV off on average, and up to 0.9 and 1.2; the surface energy is untested."}, "notes": ["Layers, chains or molecules can stay where the learned potential left them, with forces under the limit, so the outer atoms' moves are unsure.", "The cut breaks no bond between nearest neighbours.", "The slab is bare and stoichiometric. A learned potential (PET-OMat) chose its cut and starting positions, from which r²SCAN+rVV10 relaxed it, with its middle held. A reconstruction may have been missed."], "caution": "The crystal's structure or ground state is in some doubt; see the notes after the results.", "structure": {"cell": {"a": 6.44, "b": 7.022, "c": 17.206, "alpha": 82.95, "beta": 80.71, "gamma": 69.42}, "sites": [["C", "2i", 0.0996, 0.2459, 0.4609], ["C", "2i", 0.262, 0.9015, 0.7267], ["C", "2i", 0.2744, 0.3725, 0.0782], ["C", "2i", 0.3237, 0.2768, 0.3132], ["C", "2i", 0.356, 0.2951, 0.2314], ["H", "2i", 0.065, 0.704, 0.5043], ["H", "2i", 0.1533, 0.0825, 0.4539], ["H", "2i", 0.1427, 0.4416, 0.0406], ["H", "2i", 0.2178, 0.2823, 0.4902], ["H", "2i", 0.4014, 0.445, 0.0625], ["H", "2i", 0.3437, 0.2087, 0.0719], ["S", "2i", 0.0638, 0.3871, 0.3661], ["S", "2i", 0.1385, 0.4252, 0.1771], ["S", "2i", 0.372, 0.8117, 0.8115], ["S", "2i", 0.4384, 0.8486, 0.643], ["Br", "2i", 0.0347, 0.9368, 0.2746], ["Br", "2i", 0.152, 0.9202, 0.0379], ["Br", "2i", 0.4166, 0.2697, 0.8833], ["Br", "2i", 0.4531, 0.3129, 0.731], ["Br", "2i", 0.4952, 0.6459, 0.4186]], "relaxed_in": "r²SCAN+rVV10", "starting_structure": "a measured one from the Crystallography Open Database", "slab": {"atoms": 240, "thickness_A": 20.6, "surface_cell": {"a": 12.31, "b": 17.37, "gamma": 77.6}}}, "values": {"surface_energy_J_per_m2": 0.14, "ionisation_energy_eV": 5.57, "electron_affinity_eV": 4.25, "ionisation_energy_hse06_eV": 5.95, "electron_affinity_hse06_eV": 3.9, "gap_at_face_eV": 1.33, "tensile_surface_stress_averaged_over_directions_N_per_m": 0.0, "outer_atoms_move_out_from_slab_middle_A": {"H": 0.14}}, "ground_state": {"method": "r²SCAN+rVV10", "program": "dft", "energy_above_hull_meV_per_atom": 146, "magnetic_order": "none"}, "notes_on_the_results": {"notes": ["The remaining notes are on the crystal's structure and ground state.", "In our tests on crystals of molecules, so narrow a gap in r²SCAN+rVV10 was typically 25 to 40% narrower than HSE06's, which may itself be too narrow."]}, "run_times": {"this_property": ["The learned potential PET-OMat, first guess at the structure, which DFT may not use (40 atoms): 18 s on 4 vCPUs (AMD EPYC).", "The learned potential PET-OMat, screening and relaxations of candidate slabs, 4 runs: from 3.0 min (at most 128 atoms, 1 face) to 25 min (at most 128 atoms, 13 faces) on 16 vCPUs (AMD EPYC), summing to 41 min.", "r²SCAN+rVV10 relaxation in a fixed cell, 6 runs (cell with vacuum): from 3.2 min (40 atoms, 9 k-points, 11 steps) to 57 min (160 atoms, 2 k-points, 14 steps) on 16 vCPUs (AMD EPYC), summing to 2.1 h.", "r²SCAN+rVV10 single point, 11 runs: from 21 s (40 atoms, 32 k-points) to 4.8 min (120 atoms, 8 k-points, cell with vacuum) on 16 vCPUs, summing to 18 min.", "r²SCAN+rVV10 single point (240 atoms, 4 k-points, cell with vacuum): 4.6 min on 32 vCPUs (AMD EPYC).", "r²SCAN+rVV10 single point with band energies (240 atoms, 4 k-points, bands at 14 k-points, cell with vacuum): 9.7 min on 32 vCPUs (AMD EPYC).", "r²SCAN+rVV10 single point with band energies, 4 runs: from 10 s (40 atoms, 12 k-points, bands at 1 k-point) to 8.4 min (120 atoms, 8 k-points, bands at 17 k-points, cell with vacuum) on 16 vCPUs (AMD EPYC), summing to 12 min.", "HSE06 single point with band energies (40 atoms, 12 k-points, bands at 6 k-points): 4.7 min on 32 vCPUs (AMD EPYC).", "HSE06 single point (160 atoms, 1 k-point, cell with vacuum): 13 min on 32 vCPUs (AMD EPYC).", "HSE06 single point, 2 runs (cell with vacuum): 3.3 min (40 atoms, 4 k-points) and 10 min (80 atoms, 2 k-points) on 16 vCPUs (AMD EPYC).", "Together these used 73 vCPU-hours.", "These runs were for 3 cuts of its faces together."]}}